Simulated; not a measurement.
{"formula": "RbAgScBr5", "space_group": "C2/c", "property": "relaxed structure and formation energy", "method": {"name": "r²SCAN+rVV10", "program": "dft"}, "notes": ["A learned potential took the relaxation's first steps, and DFT finished it. No distortion of lower symmetry was looked for, except any that an order of spins or orbitals brings, so the crystal may be unstable against one.", "The hull is built from a list of measured and predicted phases of these elements, in the same method. Most of those were relaxed by a learned potential and then loosely by DFT, which in a few left the potential's cell as it was.", "In our tests the cohesive energies of 22 transition metals missed by 0.4 eV per atom on average, and a compound carries its elements' errors in proportion.", "A label such as Br1 counts that element's sites, in the structure's order.", "The formation energy is relative to bcc Rb, fcc Ag, hcp Sc (ferromagnetic in r²SCAN+rVV10, unlike the real metal; the moments lower that metal by about 40 meV per Sc atom) and solid Br₂.", "Our list of phases has no other structure of this formula, so none was compared.", "r²SCAN+rVV10 puts Cu's and Ag's filled d levels too high, so such a compound's gap is typically 1 to 2 eV too narrow, and can close."], "structure": {"cell": {"a": 8.671, "b": 12.372, "c": 9.955, "beta": 106.8}, "sites": [["Rb", "4e", 0, 0.3556, 0.25], ["Ag", "4e", 0, 0.6693, 0.25], ["Sc", "4a", 0, 0, 0], ["Br", "4e", 0, 0.0767, 0.25], ["Br", "8f", 0.1099, 0.1913, 0.5931], ["Br", "8f", 0.1985, 0.4344, 0.9674]], "relaxed_in": "r²SCAN+rVV10", "before_relaxation": {"source": "a calculated one from the Alexandria database", "space_group": "C2/c", "cell": {"a": 9.045, "b": 12.852, "c": 10.333, "beta": 110.13}, "sites": [["Rb", "4e", 0, 0.3423, 0.25], ["Ag", "4e", 0, 0.6865, 0.25], ["Sc", "4a", 0, 0, 0], ["Br", "4e", 0, 0.0629, 0.25], ["Br", "8f", 0.0984, 0.1916, 0.5834], ["Br", "8f", 0.201, 0.4419, 0.9425]]}}, "values": {"formation_energy_eV_per_atom": -1.559, "energy_above_hull_meV_per_atom": 52, "cohesive_energy_eV_per_atom": 3.51, "band_gap_eV": 2.51, "gap_is_direct": true, "least_direct_gap_eV": 2.51, "density_g_per_cm3": 4.14, "volume_Å3_per_atom": 31.95, "magnetic_order": "none", "dimensions_of_bonding": 3, "is_polar": false, "nearest_neighbours_Å": {"Sc–Br": 2.62, "Ag–Br": 2.67, "Rb–Br": 3.34}, "neighbours": {"Rb": "9 Br at 3.34 to 3.85 Å", "Ag": "4 Br (2 at 2.67 and 2 at 2.68 Å) [AgBr₄, with angles of 95, 100, 122 and 123°]", "Sc": "6 Br (2 at 2.62, 2 at 2.66 and 2 at 2.67 Å) [ScBr₆ octahedron, angles 85 to 95°]", "Br1": "2 Sc at 2.66 Å (138° apart) and 1 Rb at 3.45 Å", "Br2": "1 Sc at 2.62 Å, 1 Ag at 2.68 Å (Sc–Br–Ag 129°) and 2 Rb at 3.34 and 3.85 Å", "Br3": "1 Sc at 2.67 Å, 1 Ag at 2.67 Å (Sc–Br–Ag 129°) and 2 Rb at 3.50 and 3.82 Å"}, "shortest_distances_of_other_pairs_Å": {"Rb–Ag": 3.88}, "lowest_mixture_of_other_formulas": [{"formula": "Rb3Sc2Br9", "space_group": "P6_3/mmc", "share_of_atoms": 0.583, "formation_energy_eV_per_atom": -2.017, "structure_is_from": "the Materials Project"}, {"formula": "AgBr", "space_group": "Fm-3m", "share_of_atoms": 0.25, "formation_energy_eV_per_atom": -0.436, "structure_is_from": "the Materials Project"}, {"formula": "ScBr3", "space_group": "R-3", "share_of_atoms": 0.167, "formation_energy_eV_per_atom": -1.954, "structure_is_by_analogy": true}], "energy_above_that_mixture_meV_per_atom": 52}, "notes_on_the_results": {"notes": ["Through its 4 Br, Ag shares corners with 4 Sc. Through its 6 Br, Sc shares corners with 4 Ag and 2 Sc (Sc–Br–Sc 138°). That count leaves out Rb.", "No moments survive from a start with parallel spins.", "The band gap is direct, at Γ."], "on_the_method": {"known_error": "On compounds with a large volume per atom in our tests, it missed measured formation enthalpies by 0.06 eV per atom and volumes by 1.7% on average. Its competing phases and elements may have used any of our builds. Put on one zero, their energies agreed within 0.13 meV per atom in nine of ten, but about one magnetic run in fifty ended in another state."}}, "run_times": {"relaxation_and_ground_state": ["The learned potential PET-MAD, first guess at the structure, which DFT may not use (16 atoms): 11 s on 4 vCPUs (AMD EPYC).", "r²SCAN+rVV10 single point (16 atoms, 18 k-points, spin-polarised): 29 s on 4 vCPUs (Intel Xeon).", "r²SCAN+rVV10 single point (16 atoms, 84 k-points): 10 s on 16 vCPUs (Intel Xeon).", "r²SCAN+rVV10 relaxation (16 atoms, 18 k-points, 6 steps): 7 s on 16 vCPUs (AMD EPYC).", "r²SCAN+rVV10 single point with band energies (16 atoms, 18 k-points, bands at 55 k-points): 11 s on 16 vCPUs (Intel Xeon).", "r²SCAN+rVV10 single point with band energies (16 atoms, 18 k-points, bands at 5 k-points): 15 s on 4 vCPUs (Intel Xeon).", "Together these used 11 vCPU-minutes."]}}